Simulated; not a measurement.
{"formula": "BeZnSi2As4", "space_group": "I-4", "property": "point defect", "of": {"defect": "Li on Zn's site"}, "method": {"name": "HSE06 supercell at one k-point, with the atoms held where r²SCAN left them after a search in PBEsol, and corrected for its size", "program": "VASP 6.6.1, with our DFT code for the band gap and the permittivities, and pydefect 0.10.1 for the correction", "known_error": "Only two deep acceptors' levels were checked, which were 0.06 and 0.13 eV deeper than measured."}, "notes": ["Charges from +1 to −1 were calculated, in a supercell of 48 atoms whose images lie 10.2 Å apart. There, at one mean-value k-point, away from Γ, VASP relaxed eight defect structures with PBEsol, and then, with r²SCAN, the best at each charge that the defect held. A relaxation stops, often at its first step in the second functional, once it is predicted to gain under 4 meV more in the first or 8 meV in the second, and that gain is counted. One that runs out of steps may have up to 50 meV left. The size correction (after Kumagai and Oba) uses a static permittivity of 11.5 to 11.7 by axis.", "Only the nearest neighbours are listed, so longer bonds may be left out.", "A shallow level's depth isn't the hybrid's own, since the model takes its mass and permittivity from the study in r²SCAN.", "The remaining notes are on the crystal's structure and ground state.", "The gap in r²SCAN is typically 20 to 30% too narrow, by our tests."], "caution": "Some of these results are doubtful; see the notes after them.", "values": {"host_band_gap_eV": 1.76, "stable_charges": [0, -1], "transition_levels": [{"charges": "0/-1", "above_valence_band_eV": 0.05, "below_conduction_band_eV": 1.71, "kind": "shallow acceptor"}]}, "structure": {"cell": {"a": 5.464, "c": 10.814}, "sites": [["Be", "2a", 0, 0, 0], ["Zn", "2c", 0, 0.5, 0.25], ["Si", "2b", 0, 0, 0.5], ["Si", "2d", 0, 0.5, 0.75], ["As", "8g", 0.2374, 0.248, 0.8802]], "relaxed_in": "r²SCAN", "starting_structure": "a calculated one from the Open Quantum Materials Database"}, "ground_state": {"method": "r²SCAN", "program": "our DFT code", "energy_above_hull_meV_per_atom": 10, "magnetic_order": "none"}, "notes_on_the_results": {"notes": ["VASP then ran HSE06 on two of the defect's structures and on the perfect cell, with the atoms held. Those are the states that were stable in r²SCAN or might become so, and the hybrid hasn't tested any other charge. The valence-band top is the perfect cell's highest level, moved by r²SCAN's step from its k-point to the true top, and the gap of 1.8 eV is HSE06's by our DFT code.", "As the Fermi level rises through the gap, the defect's charge goes from 0 to −1. (0/−1) is shallow: no deeper state of its hole was found, and a hydrogen-like model with a calculated band mass of 0.5 free-electron masses binds it by roughly 0.05 eV. No positive state was found to be stable in the gap.", "Counting from the valence-band top, the study from r²SCAN's energies, in the same gap, has (0/−1) shallow, about 0.05 eV from the valence-band top by a hydrogen-like model.", "At a charge of −1, it has 4 As at 2.41 Å, where Zn had 4 As at 2.42 Å.", "In HSE06 some of the charge is in a band at a charge of 0, so that state is left out.", "These further numbers aren't settled. A state at a charge of 0 isn't counted, since some of the charge is in a band. If it is counted, then by HSE06's own states, at 0 and −1, (0/−1) lies 0.21 eV above the valence-band top. The energy of so spread a hole depends on the cell. At its one k-point, the perfect crystal's highest filled level lies 0.17 eV below the valence-band top, and the hole gains up to 0.14 eV by exchange with itself."]}, "run_times": {"this_property": ["Our DFT code, r²SCAN single point (8 atoms, 75 k-points): 8 s on 4 vCPUs (AMD EPYC).", "Our DFT code, HSE06 single point with band energies (8 atoms, 5×5×5 k-mesh, bands at 4 k-points): 80 s on 16 vCPUs (AMD EPYC).", "Our DFT code, r²SCAN single point with band energies (8 atoms, 128 k-points, bands at 4 k-points): 11 s on 4 vCPUs (AMD EPYC).", "Our DFT code, r²SCAN DFPT Γ-point phonons, permittivity and Born charges with their ground state (8 atoms, 128 k-points, 432-point k-mesh for the density and further k-points of its own for the field's response): 55 s on 16 vCPUs (AMD EPYC).", "pydefect, finite-size charge corrections, 8 runs: 2 to 3 s each on 4 vCPUs (AMD EPYC), summing to 22 s.", "Its runs, timed or not, include those on the perfect crystal, and the semilocal search for the defect's structures."]}}